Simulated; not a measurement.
{"formula": "Zr3Co2Zn", "space_group": "P4/mmm", "property": "plasma frequency and Fermi velocity", "method": {"name": "r²SCAN", "program": "The DFT code and BoltzTraP2 26.3.1", "known_error": "In our tests on 28 metals, its plasma frequencies missed the measured ones by 13% in the median and were mostly too high, most of all in the magnets Fe and FeSn, at 1.7 and 2.6 times the measured."}, "notes": ["BoltzTraP2 interpolated the bands from 1705 irreducible k-points. The sums over the Fermi surface are at 300 K, without spin–orbit coupling. The plasma frequency is Drude's, unscreened. All electrons are taken to have one mean free path λ, which isn't calculated. Correlations that make electrons heavier are left out.", "These are the figures of the magnetic order that is given, and can change much with that order.", "The remaining notes are on the crystal's structure and ground state.", "r²SCAN puts the magnetic metals Cr, Fe and Co too low in energy beside many of their compounds, so one that has been made can seem unstable, most of all where that element is among its competing phases.", "r²SCAN can give a metal moments that are too large, or that the real one lacks, and can choose the wrong order."], "structure": {"cell": {"a": 3.229, "c": 9.872}, "sites": [["Zr", "1a", 0, 0, 0], ["Zr", "2g", 0, 0, 0.324], ["Co", "2h", 0.5, 0.5, 0.1642], ["Zn", "1d", 0.5, 0.5, 0.5]], "relaxed_in": "r²SCAN", "starting_structure": "a calculated one from the Alexandria database"}, "values": {"plasma_frequency_eV": 2.59, "rms_fermi_velocity_1e5_m_per_s": 3.41, "resistivity_times_mean_free_path_1e-16_ohm_m2": 27.2, "lowest_plasma_frequency_eV": 1.46, "highest_plasma_frequency_eV": 3.0, "resistivity_times_mean_free_path_along_best_axis_1e-16_ohm_m2": 20.7, "resistivity_times_mean_free_path_along_worst_axis_1e-16_ohm_m2": 72.8}, "ground_state": {"method": "r²SCAN", "program": "dft", "energy_above_hull_meV_per_atom": 10, "magnetic_order": "antiferromagnetic"}, "notes_on_the_results": {"notes": ["The plasma frequency is 3.00 eV in the ab plane and 1.46 along c, with a root mean square of 2.59. On their own k-mesh, these sums have 0.38 states per eV and atom at the Fermi level.", "The resistivity times λ is 20.7 × 10⁻¹⁶ Ω m² in the ab plane and 72.8 along c, with a harmonic mean of 27.2."]}, "run_times": {"this_property": ["r²SCAN single point with band energies, 12 runs (12 atoms, 484 k-points, spin-polarised): from 10 s (bands at 56 k-points) to 63 s (bands at 320 k-points) on 16 vCPUs, summing to 7.7 min.", "BoltzTraP2, band interpolation and Boltzmann transport, 5 runs (12 atoms): from 5 s (14 bands, 56 irreducible k-points) to 23 s (16 bands, 1,705 irreducible k-points) on 4 vCPUs (AMD EPYC), summing to 52 s.", "Together these used 2.1 vCPU-hours."]}}